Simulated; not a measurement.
{"formula": "VOs", "space_group": "Pm-3m", "property": "magnetic ordering temperature, exchange couplings and magnons", "method": {"name": "r²SCAN linear response, with a classical Monte Carlo", "program": "The DFT code and UppASD 6.0.2"}, "notes": ["The spins are turned slightly, with all the electrons free to relax, and the energy is mapped on E = −Σ J e·e over pairs of unit vectors, so a positive J favours parallel spins.", "The Curie–Weiss temperature is much rougher than an ordering temperature, and can have the wrong sign where couplings compete.", "A coupling's neighbours are the number of such pairs that an atom of its first site has, on average.", "The values leave out spin–orbit coupling.", "The remaining notes are on the crystal's structure and ground state.", "r²SCAN can give a metal moments that are too large, or that the real one lacks, and can choose the wrong order."], "caution": "Some of these results are doubtful; see the notes after them.", "values": {"curie_temperature_K": 510, "mean_field_temperature_K": 582, "curie_weiss_temperature_K": 582, "model_keeps_the_order": true, "magnon_bandwidth_meV": 838, "spin_wave_stiffness_meV_Å2": 1670, "exchange_stiffness_pJ_per_m": 18, "mean_spins_with_what_they_induce_μB": {"V": 0.73}, "chief_couplings": [{"pair": "V–V", "distance_Å": 3.01, "neighbours": 6, "J_meV": 16.7}, {"pair": "V–V", "distance_Å": 4.26, "neighbours": 12, "J_meV": -2.5}, {"pair": "V–V", "distance_Å": 5.21, "neighbours": 8, "J_meV": 6.2}, {"pair": "V–V", "distance_Å": 6.02, "neighbours": 6, "J_meV": -1.1}, {"pair": "V–V", "distance_Å": 7.37, "neighbours": 24, "J_meV": 1.0}, {"pair": "V–V", "distance_Å": 10.43, "neighbours": 8, "J_meV": 1.6}]}, "structure": {"cell": {"a": 3.009}, "sites": [["V", "1a", 0, 0, 0], ["Os", "1b", 0.5, 0.5, 0.5]], "relaxed_in": "r²SCAN", "starting_structure": "a calculated one from the Materials Project"}, "ground_state": {"method": "r²SCAN", "program": "dft", "energy_above_hull_meV_per_atom": 13, "magnetic_order": "ferromagnetic"}, "notes_on_the_results": {"notes": ["In this calculation it is a metal.", "All of one atom's couplings add up to: V +150 meV. The model fades them out between 12 and 24 Å, and each sum is of the faded ones, though the chief couplings are given whole.", "In the model this order is stable against every small turn, so no spiral, canting or other order lies lower.", "Moments this small change their size as they turn, which the model leaves out, so the temperatures may be wrong by a factor of two or more.", "The magnons are from linear spin-wave theory without anisotropy. The higher magnons would be broadened by the electrons' spin flips. The model holds these small moments at a fixed size, so its magnons may be far off.", "The response is on a k-mesh of 8,788 points, with a smearing of 0.1 eV.", "A metal's distant couplings converge slowly. In our test on 142 metals of up to 16 atoms, by the force theorem, a k-mesh 1.5 times as fine, with the couplings faded out by 36 Å, changed the mean-field temperature by a median 1%. It changed those stiffnesses and magnon speeds that we would give as values by a median 3%, and one in ten by over 14%, and it reversed the order's stability against small turns in 9 of the metals."]}, "run_times": {"this_property": ["r²SCAN single point (2 atoms, 500 k-points, spin-polarised, light settings): 6 s on 4 vCPUs (AMD EPYC).", "r²SCAN single point with exchange couplings (2 atoms, 8,788 k-points, spin-polarised): 2.6 min on 4 vCPUs (Intel Xeon).", "UppASD, classical Heisenberg Monte Carlo temperature scan with the model's ground state and spin waves (1 spin and 1,051 couplings per cell, supercells of some thousands of spins): 6.2 min on 4 vCPUs (AMD EPYC).", "Together these used 35 vCPU-minutes."]}}